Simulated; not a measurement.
{"formula": "NaI", "space_group": "Fm-3m", "property": "a first look at the phonon spectrum and its stability", "method": {"name": "harmonic phonons in a learned potential, starting from the crystal as relaxed in r²SCAN+rVV10", "program": "the learned potential PET-MAD", "settings": {"potential": "PET-MAD"}, "run_in": "PET-MAD", "by_quantity": ["standard entropy: PET-MAD, harmonic, on a structure that the potential relaxed and DFT didn't, at 298 K", "heat capacity: PET-MAD, harmonic, at constant volume, on a structure that the potential relaxed and DFT didn't, at 298 K", "highest phonon at Γ without LO–TO splitting: PET-MAD, harmonic, on a structure that the potential relaxed and DFT didn't"], "in_general": "The potential, and not DFT, relaxes the crystal. Force constants come from moving each atom in a supercell. A potential has no electric fields or spins, so the LO–TO splitting is missing. In PET-MAD, 14 of 217 non-magnetic crystals known at room temperature have imaginary modes, and nine in ten of the stable ones' entropies lie within 8% of measured ones (CRC Handbook; Robie and Hemingway, 1995). The potential gives the forces, and no DFT is run. Our own scripts relax the crystal, and find the force constants and frequencies at the calculated wavevectors. phonopy interpolates, and the scripts sum over its modes."}, "notes": ["Harmonic phonons in the learned potential PET-MAD, which learned r²SCAN, from moving each atom in a supercell at least 22 Å across. The potential itself relaxed the crystal, to 33.12 Å³ per atom, and every value here is for that structure, which DFT didn't relax. The potential has no electric fields, so a polar insulator's LO–TO splitting is missing, and the top of its spectrum may be too low.", "Dispersion: every mode's frequency in cm⁻¹ along three lines from Γ, in the reciprocal axes of the conventional cell, up to the wave that doubles the primitive cell. A point with * is interpolated."], "structure": {"cell": {"a": 6.397}, "sites": [["Na", "4a", 0, 0, 0], ["I", "4b", 0.5, 0.5, 0.5]], "relaxed_in": "r²SCAN+rVV10", "starting_structure": "a measured one from the Crystallography Open Database"}, "values": {"has_no_imaginary_phonon_by_a_learned_potential": true, "lowest_optical_phonon_at_Γ_(negative_if_imaginary)_by_a_learned_potential_in_cm⁻¹": 116, "highest_phonon_at_Γ_without_the_LO_shift_by_a_learned_potential_in_cm⁻¹": 116, "lowest_phonon_among_the_waves_that_double_the_cell_(negative_if_imaginary)_by_a_learned_potential_in_cm⁻¹": 47, "most_imaginary_phonon_(negative_or_0_if_there_is_none)_by_a_learned_potential_in_cm⁻¹": 0, "top_of_the_phonon_spectrum_by_a_learned_potential_in_cm⁻¹": 178, "mean_phonon_frequency_by_a_learned_potential_in_cm⁻¹": 94, "ratio_of_the_lowest_phonon_gap's_upper_edge_to_its_lower_(1_if_there_is_no_gap)_by_a_learned_potential": 1.31, "zero-point_energy_by_a_learned_potential_in_meV_per_atom": 17.5, "vibrational_entropy_at_298_K_by_a_learned_potential_in_J/(K·mol_of_atoms)": 47.4, "harmonic_heat_capacity_at_298_K_by_a_learned_potential_in_J/(K·mol_of_atoms)": 24.5}, "notes_on_the_results": {"notes": ["Stability: no mode is imaginary at the wavevectors that were calculated, and the interpolation finds none between them, though it can miss a weak instability to a uniform strain.", "At Γ the optical modes are at 116 (×3) cm⁻¹. The whole spectrum's top is 178 cm⁻¹.", "On the zone's boundary, where a wave doubles the cell, the lowest mode at each point is 47 cm⁻¹ at X and 55 cm⁻¹ at L. The softest has 84% of its kinetic energy on I and 16% on Na, and moves the atoms mostly across the wavevector.", "Branches, with each element's share of their kinetic energy: 3 from 0 to 86 cm⁻¹ (92% I); 3 from 112 to 178 cm⁻¹ (92% Na). The gap between them is 26 cm⁻¹ wide, and the frequency of its upper edge is 1.31 times that of its lower edge.", "The mean frequency is 94 cm⁻¹. By element it is 124 for Na and 64 for I. At 298 K the root-mean-square displacement along one axis is 0.174 Å for Na and 0.142 Å for I.", "The zero-point energy is 17.5 meV per atom, and the vibrational free energy, with it, is −68 meV per atom at 298 K, −246 at 600 K and −543 at 1000 K. At 298 K the entropy is 47.4 and the heat capacity at constant volume 24.5 J/(K·mol of atoms), which is 98% of 3R. These leave out anharmonicity, thermal expansion and any part of the electrons or spins.", "Along (ζ, 0, 0), ζ = 0: 0 (×3), 116 (×3); ζ = 1/4*: 23 (×2), 38, 120 (×2), 150; ζ = 1/2: 36 (×2), 70, 120 (×2), 145; ζ = 3/4*: 44 (×2), 76, 121 (×2), 130; ζ = 1: 47 (×2), 70, 123 (×2), 131.", "Along (ζ, ζ, 0), ζ = 0: as above; ζ = 1/4: 29, 35, 50, 114, 119, 173; ζ = 1/2: 52, 56, 78, 113, 124, 154; ζ = 3/4: 53, 66, 68, 119, 129, 134; ζ = 1: 47 (×2), 70, 123 (×2), 131.", "Along (ζ, ζ, ζ), ζ = 0: as above; ζ = 1/8*: 22 (×2), 32, 117 (×2), 153; ζ = 1/4*: 39 (×2), 58, 117 (×2), 178; ζ = 3/8*: 51 (×2), 79, 115 (×2), 172; ζ = 1/2: 55 (×2), 86, 114 (×2), 173."]}, "run_times": {"this_calculation": ["The learned potential PET-MAD, relaxation, and finite-displacement phonons in a supercell (256 atoms, 12 displacements): 24 s on 4 vCPUs (AMD EPYC).", "phonopy, phonon spectrum and thermal properties from given force constants (2 atoms): 2 s on 4 vCPUs (AMD EPYC).", "phonopy, phonon dispersion from given force constants (2 atoms): 2 s on 4 vCPUs (AMD EPYC).", "Together these used 1.9 vCPU-minutes."]}}